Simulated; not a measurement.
{"defect": "a regular Zn atom, as a place where a carrier may trap itself", "place": "0.4 Å into the amorphous InGaZn₄O₇ from interface 2, amorphous InGaZn₄O₇ over amorphous Al₂O₃", "stack": "amorphous Al₂O₃ on amorphous InGaZn₄O₇", "series": ["regular sites of one stack as traps, in a stack of amorphous Al₂O₃ on amorphous InGaZn₄O₇"], "model": "The clean cell has 273 atoms and is 11.0 × 11.0 Å in the plane. It repeats 14 Å of amorphous InGaZn₄O₇ and 11 Å of amorphous Al₂O₃, with no vacuum. The periodic stack has 14 Å of amorphous InGaZn₄O₇ and 11 Å of amorphous Al₂O₃, with two abrupt interfaces and no hydrogen. Both glasses were melted and quenched together, with walls to keep their cations from mixing, on the learned potential NEP89, and then annealed on the learned potential PET-MAD, while a restraint kept the layers from polarising along the normal. This one was chosen from 10 that r²SCAN relaxed, by their energies, gaps, built-in fields and odd coordinations. r²SCAN aged it by keeping whichever of 490 local disturbances lowered it, and relaxed its atoms and its period at a fixed area. The disorder of so small a cell leaves a built-in field of about 0.6 V/nm in the amorphous Al₂O₃, in r²SCAN. It is one model of many possible local structures.", "method": "Plane-wave PAW DFT in our DFT code, with waves that fade out about a cutoff of 510 eV and end at 561, the one k-point (¼, ¼, ¼) and 0.01 eV of Gaussian smearing. The meta-GGA r²SCAN and the screened hybrid HSE06 each relaxed all the atoms, at a fixed lattice. The learned potential PET-MAD, which knows no charge, relaxed 40 starts near this site and proposed 10 forms. Rough neutral single points, and then the relaxed states' orbitals, suggested which charges could be stable with the Fermi level between about -0.2 and 4.1 eV on HSE06's scale below. No charge past ±4 was tried, nor past ±2 in a cell that differs from the clean one only by an O atom or an added H. r²SCAN relaxed the likeliest forms, and some that were built by rule, with the charge 0 or −1. In each charge that it held, it also relaxed any new form among the lowest two that another learned potential found from those forms and 32 or more distortions. That search had two rounds, whose starts and forms are counted together, repeats included. The second had more and other distortions, and handed up to twice as many forms to r²SCAN. HSE06 relaxed the lowest of them and further starts, with the charge 0 or −1. Each charge's lowest state was then solved again, in every functional, with a free spin and a search for lower electronic states. A charge counts only if it stays at the defect. Its periodic images are removed by this study's own solution of Komsa and Pasquarello's model, with a Gaussian charge and a fitted dipole between layers of calculated permittivity, lined up at the far atoms. As a check, HSE06 relaxed each state again in a cell of twice the area, without that search. A layer's band edges are calculated apart, in the same functional on a k-mesh, and lined up by the potential at its inner atoms. They are the bulk material's, and lack a thin layer's confinement, though a monolayer's are those of the lone sheet. A crystal's have r²SCAN's shift from spin–orbit coupling, which nothing else has, and a glass's lie in the tails of its bands. No energy has vibrations or temperature.", "known_errors": "Against 10 measured levels of dangling bonds at Si and SiC under SiO₂, HSE06 was 0.58 eV off on average (28% of the gap). That failed our check, as it did no better between like cases than predicting no change. On Si its +1/0 levels were on average 0.31 eV too low (28%), and its 0/−1 levels 0.13 eV too high (12%). On SiC those of a C adatom over a second-layer C, which may not be the measured centre, were 2.01 eV too high (62%). Against 46 measured levels of main-group defects in bulk crystals, placed in the middle of such stacks' channels, HSE06 gave a value for 43, and was 0.13 eV off on average (7% of the gap). That missed our marks, but beat predicting no change between like cases. Against 24 measured levels of transition metals placed likewise, HSE06 was 0.18 eV off on average (13% of the gap). That passed our check. Against 9 measured levels in insulators, which are less surely assigned, HSE06 gave a value for 7, and was 0.54 eV off on average (8% of the insulator's calculated gap), mostly too low. That missed our marks, but beat predicting no change between like cases. Against 36 measured valence offsets at insulators, HSE06 was 0.73 eV off on average (36% of their size), mostly too low. That missed our marks, but beat predicting no change between like cases. HSE06's isotropic hyperfine couplings were a median of 22% from 9 measured ones. That missed our marks, but beat predicting no change between like cases. A 4×4 k-mesh moved r²SCAN's formation energies of seven defects by up to 0.03 eV (about 1%) in a stack on Si that is 12 Å wide, and a Si vacancy's by 0.18 eV (about 5%) in one of 11 Å. The search for forms had one round unless the method says two, and it can miss a lower one, above all in a glass. After one round, a harder search put some charge over 0.1 eV lower in r²SCAN in 18 of 70 random defects, by 0.55 eV on average (19% of those formation energies) and up to 1.3. After two, a third round did so in 8 of 50 others, by 0.47 eV on average (23% of those formation energies) and up to 1.0. A state with fewer than two unpaired electrons had our DFT code's light search for lower electronic states, and its standard one lowered none of 180 such states. In 139 defects, VASP's r²SCAN levels on the same structures differed by 0.02 eV on average (0.8% of the first layer's HSE06 gap).", "notes": ["The clean stack has this site as it stands, so the formation energies are only those of charging or reshaping it.", "None of the other charges that were tried gave HSE06 a deep level in that range. This cell can't show a shallow level."], "conventions": "Edges, levels and orbitals count from each functional's own valence edge of amorphous InGaZn₄O₇, where that layer comes nearest to the defect. A formation energy has the Fermi level there. Atoms keep their numbers in the clean stack. The near atoms' places count from the defect's centre, with z across the layers. Each is at its periodic image nearest that, so a bond may cross the cell's edge. An IAO charge is an atom's charge in our DFT code's intrinsic atomic orbitals.", "the_site_in_the_clean_stack_in_HSE06": {"atoms": [{"atom": "Zn39", "bonds_angstrom": ["O 1.978", "O 2.004", "O 2.009", "O 2.171"], "bond_angles_degrees": [79.8, 101.9, 108.0, 112.9, 115.8, 134.8], "iao_charge": 1.52}]}, "band_edges_eV": {"HSE06": {"amorphous InGaZn₄O₇": {"valence": 0.0, "conduction": 2.47}, "amorphous Al₂O₃": {"valence": -0.11, "conduction": 5.32}}, "HISS": {"amorphous InGaZn₄O₇": {"valence": 0.0, "conduction": 3.4}, "amorphous Al₂O₃": {"valence": -0.21, "conduction": 6.3}}, "TASK": {"amorphous InGaZn₄O₇": {"valence": 0.0, "conduction": 2.25}, "amorphous Al₂O₃": {"valence": -0.3, "conduction": 5.81}}, "r²SCAN": {"amorphous InGaZn₄O₇": {"valence": 0.0, "conduction": 1.32}, "amorphous Al₂O₃": {"valence": -0.15, "conduction": 4.22}}}, "lowest held charges as the Fermi level rises through the gap of amorphous InGaZn₄O₇": {"HSE06": ["0"], "HISS": ["0"], "TASK": ["0"], "r²SCAN": ["0"]}, "charge_states": [{"charge": "0", "formation_energy_eV": {"HSE06": 0.0, "HISS": 0.0, "r²SCAN": 0.0}, "in_HSE06": {"net_spin_moment_mu_B": 0, "atoms": [{"atom": "Zn39", "bonds_angstrom": {"O240": 1.978, "O241": 2.004, "O117": 2.009, "O89": 2.171}, "bond_angles_degrees": [79.8, 101.9, 108.0, 112.9, 115.8, 134.8], "iao_charge": 1.52, "iao_charge_in_the_clean_stack": 1.52}], "largest_move_of_a_host_atom_angstrom": {"within 5 Å": 0.01, "beyond": 0.0}, "included_correction_for_periodic_images_eV": 0.0, "near_atoms_angstrom": {"Zn39": [0.0, 0.0, 0.0], "O240": [-1.96, -0.15, -0.25], "O241": [0.78, 1.63, -0.87], "O117": [0.83, -1.75, -0.53], "O89": [1.35, -0.3, 1.67], "O107": [-0.08, -0.41, -2.68], "Zn43": [2.72, -0.93, -0.06], "Al173": [0.1, 1.4, -2.58], "O217": [2.42, -0.04, -1.73], "Al184": [1.3, -1.55, -2.29], "O75": [-0.98, 1.45, 2.52], "O139": [-1.87, -1.32, 2.12], "Zn47": [-0.02, -0.21, 3.12], "Al187": [2.6, 1.66, -0.95], "O132": [-1.55, 2.04, -2.05], "In17": [-2.77, 0.54, 1.68], "Al177": [-2.82, 0.98, -1.4]}}, "change of HSE06's formation energy in a cell of twice the area, eV": 0.0}], "charges_tried_and_not_held": {"HSE06": {"−1": "an electron lay in the stack's own empty states, wholly or in part"}, "r²SCAN": {"−1": "an electron lay in the stack's own empty states, wholly or in part"}}, "run_times": ["r²SCAN relaxation in our DFT code, 6 runs (273 atoms): 41 to 221 s each on 16 vCPUs (AMD EPYC, Intel Xeon).", "search of the defect's forms with the learned potential PET-MAD, 2 runs (273 atoms): 177 to 292 s each on 16 vCPUs (AMD EPYC).", "r²SCAN single point with a search for lower states in our DFT code, 2 runs (273 atoms): 156 to 161 s each on 16 vCPUs (AMD EPYC).", "r²SCAN rough single points on the proposed forms in our DFT code, 2 runs (273 atoms): 60 to 149 s each on 16 vCPUs (Intel Xeon 6975P-C).", "relaxations with a learned potential, and not DFT, 2 runs (273 atoms): 8 to 9 s each on one shared H100.", "HSE06 relaxation in our DFT code (273 atoms): 400 s on 16 vCPUs (AMD EPYC).", "HSE06 single point with a search for lower states in our DFT code (273 atoms): 607 s on 32 vCPUs (AMD EPYC).", "HSE06 relaxation in our DFT code, 3 runs (273 to 546 atoms): 21 to 35 s each on one H100.", "HSE06 single point with a search for lower states in our DFT code (273 atoms): 38 s on one H100.", "HISS single point with a search for lower states in our DFT code (273 atoms): 57 s on one H100.", "HISS single point with a search for lower states in our DFT code (273 atoms): 625 s on 32 vCPUs (AMD EPYC).", "TASK single point with a search for lower states in our DFT code (273 atoms): 13 s on one H100.", "TASK single point with a search for lower states in our DFT code (273 atoms): 135 s on 16 vCPUs (AMD EPYC).", "HSE06 relaxation in our DFT code (546 atoms): 30 s on one H200."]}